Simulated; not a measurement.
{"formula": "RbBC4N4", "space_group": "I4_1/a", "property": "orbital make-up of the electronic states", "method": {"name": "r²SCAN, with Löwdin's projections of the states", "program": "our DFT code", "known_error": "In our tests on 61 crystals, our DFT code and VASP agreed within 0.05 eV on a centre and 1 point on a share nine times in ten, but another choice of orbitals often changes a share by 10 to 60% of itself, and typically moves a centre by 0.1 eV, or by 0.3 for an early metal's d and 0.7 for a metal's p."}, "notes": ["Our DFT code projects the states on free atoms' orbitals, made orthogonal by Löwdin's method, and our own script averages over energy, so counts and shares are approximate.", "A shell's centre is the mean energy of the middle 80% of its filled states, over all its element's atoms, and its marks are the means around their 10% and 90% points. Its count includes its share of the bonds, so a formally empty shell has one too.", "What a shell has below the lowest energy that is counted, as in the 2s bands of N, O and F, is left out, so its count can be short.", "Energies are from the valence-band top, and states are counted down to −12 eV, or −17 for Rb 4p. A shell may have gaps between its marks, so its centre is a mean and needn't be a level. Weight in a distant band can pull a mark far out, and the centre too.", "The shares of the highest filled and the lowest empty state are means over any states that are degenerate with them. Those within 0.3 eV can differ, since a flatter band nearby can outweigh that state.", "The rest of the states lies in shells that aren't named, such as most elements' outer s, or in no orbital, as between the atoms. Most metals' empty p shells aren't projected on, so their neighbours' counts and shares take in part of that weight.", "These states are calculated without spin–orbit coupling, which would split Rb 4p.", "The remaining notes are on the crystal's structure and ground state.", "The gap in r²SCAN is typically 20 to 30% too narrow, by our tests."], "structure": {"origin_choice": 2, "cell": {"a": 7.118, "c": 14.642}, "sites": [["Rb", "4a", 0, 0.25, 0.125], ["B", "4b", 0, 0.25, 0.625], ["C", "16f", 0.109, 0.1023, 0.6863], ["N", "16f", 0.1902, 0.493, 0.2709]], "relaxed_in": "r²SCAN", "starting_structure": "a measured one from the Crystallography Open Database"}, "values": {"filled_shells": {"Rb 4p": {"electrons_per_atom": 6.0, "centre_eV": -6.68, "lower_mark_eV": -6.7, "upper_mark_eV": -6.6}, "B 2p": {"electrons_per_atom": 2.3, "centre_eV": -4.54, "lower_mark_eV": -5.0, "upper_mark_eV": -0.9}, "C 2p": {"electrons_per_atom": 2.5, "centre_eV": -1.83, "lower_mark_eV": -7.2, "upper_mark_eV": -0.2}, "N 2p": {"electrons_per_atom": 3.5, "centre_eV": -0.85, "lower_mark_eV": -1.8, "upper_mark_eV": -0.2}}, "shares_within_0.3_eV_of_the_valence_band_top_percent": {"N 2p": 59, "C 2p": 33, "B 2p": 2, "the rest": 6}, "shares_within_0.3_eV_of_the_conduction_band_bottom_percent": {"C 2p": 41, "N 2p": 38, "B 2p": 5, "the rest": 15}, "shares_of_the_highest_filled_state_percent": {"N 2p": 59, "C 2p": 32, "B 2p": 3, "the rest": 6}, "shares_of_the_lowest_empty_state_percent": {"C 2p": 42, "N 2p": 37, "B 2p": 5, "the rest": 16}}, "ground_state": {"method": "r²SCAN", "program": "our DFT code", "energy_above_hull_meV_per_atom": 393, "magnetic_order": "none"}, "notes_on_the_results": {"notes": ["The highest energy at which Rb 4p holds most of the states is −6.62 eV, and the next band begins 1.50 eV above that."]}, "run_times": {"this_property": ["Our DFT code, r²SCAN single point with density of states (20 atoms, 4×4×4 k-mesh, 9×9×9 k-mesh for the density of states): 24 s on 16 vCPUs (AMD EPYC)."]}}